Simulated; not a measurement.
{"formula": "TiP2", "space_group": "Pnma", "property": "Seebeck coefficient against doping and temperature", "of": {"carriers": "holes"}, "method": {"name": "Boltzmann equation at a constant relaxation time, on HSE06's bands with spin–orbit coupling, as our own script fitted them to its levels and r²SCAN's", "program": "The DFT code and BoltzTraP2 26.3.1", "known_error": "In our tests on five undoped semimetals at 300 K, it had the wrong sign in two, and missed the measured coefficients by 8 to 79 μV/K, while it gave another, Fe₂VAl, a false gap of about 1 eV. In later tests with the DFT code on ScAs and WSi₂, whose bands overlap by over 1 eV, it had the right signs, and missed their small coefficients by up to 7 μV/K. Our only test on a doped crystal whose bands overlap by over 0.1 eV in r²SCAN was Cu₃SbSe₄, which is really a semiconductor, and there it missed measured coefficients by up to 370 μV/K."}, "notes": ["BoltzTraP2 interpolated the bands from 745 k-points that symmetry leaves distinct, and misses further points near the edges by about 7 meV.", "Each mass is that of one parabolic band with as many holes and the same conductivity or Seebeck coefficient. Those are of the holes alone, and count the undoped crystal's own among them.", "The values without an axis are for grains of all orientations side by side.", "While one sign of carrier conducts, the coefficient depends on how the relaxation time changes with energy, and not on its length. The second set of values has scattering in proportion to the density of states, which in doped crystals missed measurements by more, nearly always falling short, and sometimes had the wrong sign. Among undoped semimetals it had the measured sign in CoSi, NbP, NbAs, TaAs and ScAs, but on r²SCAN's bands not in Fe₂VAl.", "Doping only moves the Fermi level in the static crystal's bands, which is crude at 10²¹ per cm³. Phonon drag and polarons are left out, and whether the crystal can be so doped or so heated isn't calculated."], "caution": "Some of these results are doubtful; see the notes after them.", "values": {"net_doping_per_cm3": [1e+18, 1e+19, 1e+20, 1e+21], "seebeck_coefficient_microvolt_per_K": {"300 K": [-3, -3, 0, 2], "600 K": [-14, -14, -12, 2], "900 K": [-22, -22, -20, -3]}, "seebeck_coefficient_with_scattering_by_density_of_states_microvolt_per_K": {"300 K": [27, 27, 25, 8], "600 K": [30, 29, 29, 13], "900 K": [25, 25, 24, 15]}, "seebeck_coefficient_by_axis_microvolt_per_K": {"a": {"300 K": [-14, -14, -11, -4], "600 K": [-28, -27, -26, -14], "900 K": [-39, -39, -38, -25]}, "b": {"300 K": [14, 14, 19, 11], "600 K": [4, 4, 7, 20], "900 K": [-1, 0, 2, 20]}, "c": {"300 K": [-12, -12, -11, -9], "600 K": [-23, -23, -23, -16], "900 K": [-33, -33, -32, -24]}}, "conductivity_over_relaxation_time_1e18_per_ohm_m_s": {"300 K": [100, 100, 100, 110], "600 K": [110, 110, 110, 110], "900 K": [120, 120, 120, 110]}, "conductivity_over_relaxation_time_by_axis_1e18_per_ohm_m_s": {"a": {"300 K": [130, 130, 120, 120], "600 K": [140, 140, 130, 120], "900 K": [140, 140, 140, 120]}, "b": {"300 K": [110, 110, 120, 160], "600 K": [130, 130, 140, 160], "900 K": [150, 150, 150, 160]}, "c": {"300 K": [66, 66, 65, 55], "600 K": [66, 66, 65, 57], "900 K": [66, 66, 65, 58]}}, "undoped_seebeck_coefficient_microvolt_per_K": {"300 K": -4, "600 K": -14, "900 K": -22}, "undoped_seebeck_coefficient_with_scattering_by_density_of_states_microvolt_per_K": {"300 K": 27, "600 K": 30, "900 K": 25}, "undoped_seebeck_coefficient_by_axis_microvolt_per_K": {"a": {"300 K": -15, "600 K": -28, "900 K": -39}, "b": {"300 K": 14, "600 K": 4, "900 K": -1}, "c": {"300 K": -12, "600 K": -23, "900 K": -33}}, "undoped_conductivity_over_relaxation_time_1e18_per_ohm_m_s": {"300 K": 100, "600 K": 110, "900 K": 120}, "undoped_conductivity_over_relaxation_time_by_axis_1e18_per_ohm_m_s": {"a": {"300 K": 130, "600 K": 140, "900 K": 140}, "b": {"300 K": 110, "600 K": 130, "900 K": 150}, "c": {"300 K": 66, "600 K": 66, "900 K": 66}}, "undoped_carriers_of_each_sign_per_cm3": {"300 K": 7.9e+20, "600 K": 8.8e+20, "900 K": 1e+21}, "fermi_level_below_the_valence_band_top_eV": {"300 K": [0.32, 0.32, 0.33, 0.43], "600 K": [0.33, 0.33, 0.34, 0.44], "900 K": [0.34, 0.34, 0.35, 0.44]}, "conductivity_mass_in_electron_masses": {"300 K": [0.53, 0.53, 0.52, 0.52], "600 K": [0.52, 0.52, 0.52, 0.56], "900 K": [0.55, 0.55, 0.55, 0.59]}, "seebeck_mass_in_electron_masses": {"300 K": [1.4, 1.4, 1.4, 0.76], "600 K": [1.1, 1.1, 1.1, 0.86], "900 K": [1.0, 1.0, 1.0, 0.9]}, "highest_power_factor_over_relaxation_time_1e10_W_per_m_K2_s": {"300 K": 0.54, "600 K": 0.029}, "doping_at_that_power_factor_per_cm3": {"300 K": 5e+20, "600 K": 1e+21}, "seebeck_coefficient_at_that_power_factor_microvolt_per_K": {"300 K": 7, "600 K": 2}, "overlap_of_these_bands_eV": 0.76}, "structure": {"cell": {"a": 6.158, "b": 3.351, "c": 8.268}, "sites": [["Ti", "4c", 0.2329, 0.25, 0.166], ["P", "4c", 0.0884, 0.25, 0.8624], ["P", "4c", 0.1208, 0.25, 0.46]], "relaxed_in": "r²SCAN", "starting_structure": "a calculated one from the Materials Project"}, "ground_state": {"method": "r²SCAN", "program": "dft", "energy_above_hull_meV_per_atom": 0, "magnetic_order": "none"}, "notes_on_the_results": {"notes": ["The bands are r²SCAN's, corrected by a fit to HSE06's own levels at 61 k-points. Near the edges the fit misses a point that is left out of it by about 19 meV, on average.", "The bands have an overlap of 0.76 eV, against an overlap of 0.58 eV in r²SCAN with spin–orbit coupling. A narrow gap or an overlap can change much with the method, and these results with it. HSE06 was made self-consistent on a thin k-mesh, which can widen a narrow gap by about 0.05 eV.", "Within 0.3 eV of their top, the valence bands have maxima at a point near k = (0.18, 0, 0.31) (4 valleys) and at a point near k = (0, 0.05, 0) (2 valleys, 0.17 eV lower). Here k is in the reciprocal axes of the conventional cell. Near the valence band's top the fit misses one of HSE06's own levels by 30 meV, so a valley there may be only the fit's, and the holes' masses and coefficients may be well off. Near the conduction band's bottom the fit misses one of HSE06's own levels by 28 meV. Valleys with a barrier of under 15 meV between them count as one.", "If the real crystal has a gap, even HSE06 may leave it too narrow or closed, since the structure was relaxed without one, which can move the bonds that set it.", "The undoped crystal's own electrons and holes change the coefficient by 10 μV/K or more up to 10²¹ per cm³ at 300 K, up to 10²¹ at 600 K and up to 10²¹ at 900 K, and the second set's often at heavier doping and lower temperature too. Those values, of which some even have their sign reversed, hang on the overlap, and on giving electrons and holes the same relaxation time.", "The undoped values hang on the overlap, and the coefficient above all on the assumption that electrons and holes have the same relaxation time. At 300, 600 and 900 K the two sets disagree even in its sign, so the bands alone don't settle it.", "The highest power factor is sought among the dopings of 10¹⁷ to 10²¹ per cm³ that give the coefficient the carriers' own sign, and leave the Fermi level within 0.5 eV of the overlap. At 600 K it is still rising at one of those limits. At 900 K there is no such doping. At 300 and 600 K its coefficient is under 100 μV/K in size, so the carriers' own conduction of heat would leave a poor thermoelectric."]}, "run_times": {"this_property": ["r²SCAN+SOC single point with band energies, 10 runs (12 atoms, 320 k-points): from 16 s (bands at 12 k-points) to 42 s (bands at 127 k-points) on 16 vCPUs (AMD EPYC), summing to 4.9 min.", "Gaussian-process model of a hybrid's correction to the bands, 4 runs: 2 s each on 4 vCPUs (AMD EPYC), summing to 8 s.", "HSE06+SOC single point with band energies, 3 runs (12 atoms, 30 k-points, light settings): from 7.8 min (bands at 15 k-points) to 14 min (bands at 19 k-points) on 16 vCPUs (AMD EPYC), summing to 30 min.", "BoltzTraP2, band interpolation and Boltzmann transport (12 atoms, 16 bands, 745 irreducible k-points): 26 s on 4 vCPUs (AMD EPYC).", "BoltzTraP2, band interpolation and search for valleys (12 atoms, 16 bands, 745 irreducible k-points): 20 s on 4 vCPUs (AMD EPYC).", "Together these used 9.3 vCPU-hours."]}}